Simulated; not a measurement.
{"formula": "SrCa5Po6", "space_group": "C2/m", "property": "Bader charges", "method": {"name": "r²SCAN+rVV10, with Bader's analysis of the density", "program": "our DFT code", "known_error": "In our tests on over 100 crystals, our DFT code's and VASP's mean charges of an element differed by 0.01 e in the median, and by about 0.3 e at most, in perchlorates, where our DFT code's match a calculation with all the electrons."}, "notes": ["A Bader charge is not an oxidation state: in a salt it's usually smaller, and in an alloy it also counts how the atoms share the space.", "Our own script averages the atoms' charges, and gives any maximum of the density on a bond between two like atoms of a non-metal or metalloid to those atoms.", "The values leave out spin–orbit coupling.", "The remaining notes are on the crystal's structure and ground state.", "Nearly all the compounds of Po from which the hull is built are copies of like elements' compounds, so a missing competing phase is likelier than usual.", "Without spin–orbit coupling, the gap in r²SCAN+rVV10 of a compound of Pb, Bi or Po can be far wider than the real one, as it is in PbTe and Bi₂Te₃.", "With spin–orbit coupling a gap in r²SCAN+rVV10 is usually too narrow, so it needn't be nearer the real one than the gap without."], "structure": {"cell": {"a": 8.027, "b": 13.902, "c": 8.025, "beta": 109.49}, "sites": [["Sr", "2a", 0, 0, 0], ["Ca", "2d", 0, 0.5, 0.5], ["Ca", "4g", 0, 0.3326, 0], ["Ca", "4h", 0, 0.1646, 0.5], ["Po", "4i", 0.2562, 0, 0.7463], ["Po", "8j", 0.2447, 0.3297, 0.7455]], "relaxed_in": "r²SCAN+rVV10", "starting_structure": "a guess, made by putting other elements into another crystal's structure, with its cell estimated from like compounds, by learned potentials and a fit to DFT's volumes"}, "values": {"mean_charges_e": {"Sr": 1.44, "Ca": 1.46, "Po": -1.46}, "mean_basin_volumes_Å3": {"Sr": 20.5, "Ca": 15.5, "Po": 54.1}}, "ground_state": {"method": "r²SCAN+rVV10", "program": "our DFT code", "energy_above_hull_meV_per_atom": 5, "magnetic_order": "none"}, "run_times": {"this_property": ["Our DFT code, r²SCAN+rVV10 single point with Bader charges (12 atoms, 96 k-points): 23 s on 16 vCPUs (Intel Xeon)."]}}